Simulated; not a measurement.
{"formula": "CaFe3O5", "space_group": "Cmcm", "property": "lattice thermal conductivity", "of": {"temperature_K": 600}, "method": {"name": "the phonons' Boltzmann equation with three-phonon, four-phonon and isotope scattering but none by spins, and wave-like tunnelling between branches, on forces from r²SCAN+U", "program": "The DFT code, phono3py 4.13 and FourPhonon 1.3, with our own scripts for the force constants", "known_error": "In our test of r²SCAN near 300 K on 7 crystals with such strongly damped phonons, it was typically a factor of 1.4 from the measured value, and mostly too low. None of those was a metal or a magnet, or held hydrogen."}, "notes": ["The conductivity is a mean over directions, for the perfect lattice as it is at 0 K, whether or not that survives to this temperature.", "The force constants were fitted to the forces in 40 randomly displaced supercells, with Born charges found by perturbation theory with PBEsol+U, on the crystal as relaxed in that, with a U of 3.5 eV on Fe.", "The strongest bonds set the cubic forces' share, which says little of a loosely held atom.", "The carriers' medians are weighted by the heat that each mode carries, and that of the free path needn't be the product of the other two. These medians follow whichever modes still carry the heat, so more scattering can raise them.", "Branches are counted from the lowest at each wavevector.", "The phonons' mesh has 390 wavevectors, and a listed mode's share of the heat is that of all its equivalent wavevectors together. The modes nearest Γ also stand for the longer waves that the mesh misses, so their shares, and those of the lowest frequencies, depend on the mesh. The four-phonon rates are sampled at random, so the lifetime and share of a mode that is scattered mostly that way can be far off.", "Tunnelling between branches is in the conductivity, and is left out of the shares of the heat and of the medians.", "The grains' walls are taken to scatter every phonon. The values by axis within one grain have the bulk crystal's tunnelling.", "An element's sites are numbered in the order in which the structure lists them.", "The heat capacity and the diffusivity too are the vibrations' alone.", "Wavevectors q are in the reciprocal axes of the conventional cell.", "The remaining notes are on the crystal's structure and ground state.", "In our tests on oxides, the gap in r²SCAN with a U missed measured ones by 0.5 eV on average, and was about as often too wide as too narrow.", "r²SCAN+U can choose the wrong magnetic order, or give one to a crystal that really has none."], "caution": "Some of these results are doubtful; see the notes after them.", "values": {"conductivity_W_per_m_K": 3.1, "conductivity_by_axis_W_per_m_K": {"a": 3.7, "b": 2.8, "c": 2.7}, "isotopically_pure_conductivity_W_per_m_K": 3.1, "conductivity_in_100_nm_grains_W_per_m_K": 2.7, "conductivity_by_axis_within_one_100_nm_grain_W_per_m_K": {"a": 3.4, "b": 2.4, "c": 2.4}, "frequency_below_which_heat_is_carried_in_100_nm_grains_cm-1": {"50%": 100, "90%": 320}, "percent_of_heat_by_the_lowest_three_branches_in_100_nm_grains": 45, "lattice_thermal_diffusivity_mm2_per_s": 0.84, "isochoric_heat_capacity_MJ_per_m3_K": 3.64, "heat_carriers": {"median_free_path_nm": 8.0, "median_speed_km_per_s": 3.4, "median_lifetime_ps": 2.1, "percent_of_heat_capacity_that_carries_half_the_heat": 0.78}, "frequency_below_which_heat_is_carried_cm-1": {"50%": 90, "90%": 286}, "percent_of_heat_by_frequency_cm-1": {"0 to 50": 25, "50 to 100": 34, "100 to 150": 12, "150 to 200": 9, "200 to 250": 6, "250 to 300": 4, "300 to 350": 2, "350 to 400": 2, "over 400": 5}, "percent_of_heat_by_branch": {"1": 20, "2": 19, "3": 12, "4": 5, "5": 11, "6": 2, "7 to 54": 31}, "modes_that_carry_the_most_heat": [{"branch": 3, "at": "q = (0, 1/5, 0)", "equivalent_wavevectors": 2, "frequency_cm-1": 47, "speed_km_per_s": 7.0, "lifetime_ps": 13, "percent_of_heat": 4.4}, {"branch": 2, "at": "q = (1/13, 1/5, 0)", "equivalent_wavevectors": 4, "frequency_cm-1": 44, "speed_km_per_s": 4.0, "lifetime_ps": 14, "percent_of_heat": 3.4}, {"branch": 5, "at": "q = (1/13, 0, 1/3)", "equivalent_wavevectors": 4, "frequency_cm-1": 90, "speed_km_per_s": 6.8, "lifetime_ps": 4.1, "percent_of_heat": 3.1}, {"branch": 5, "at": "q = (0, 1/5, 1/3)", "equivalent_wavevectors": 4, "frequency_cm-1": 81, "speed_km_per_s": 6.4, "lifetime_ps": 4.0, "percent_of_heat": 2.7}, {"branch": 1, "at": "q = (0, 0, 1/3)", "equivalent_wavevectors": 2, "frequency_cm-1": 33, "speed_km_per_s": 3.7, "lifetime_ps": 17, "percent_of_heat": 2.6}, {"branch": 5, "at": "q = (1/13, 1/5, 1/3)", "equivalent_wavevectors": 8, "frequency_cm-1": 100, "speed_km_per_s": 6.3, "lifetime_ps": 2.1, "percent_of_heat": 2.4}, {"branch": 1, "at": "q = (0, 1/5, 0)", "equivalent_wavevectors": 2, "frequency_cm-1": 26, "speed_km_per_s": 3.7, "lifetime_ps": 25, "percent_of_heat": 2.3}, {"branch": 2, "at": "q = (0, 0, 1/3)", "equivalent_wavevectors": 2, "frequency_cm-1": 35, "speed_km_per_s": 3.7, "lifetime_ps": 14, "percent_of_heat": 2.1}], "heat_capacity_weighted_anharmonic_linewidth_percent_of_frequency": 6.7, "cubic_forces_at_classical_thermal_displacements_percent_of_harmonic": 23, "four_phonon_percent_of_heat_carrying_phonons_scattering": 15, "tunnelling_percent_of_conductivity": 26}, "structure": {"cell": {"a": 3.032, "b": 10.109, "c": 12.585}, "sites": [["Ca", "4c", 0, 0.4784, 0.25], ["Fe", "4a", 0, 0, 0], ["Fe", "8f", 0, 0.2669, 0.6101], ["O", "4c", 0, 0.8074, 0.25], ["O", "8f", 0, 0.0969, 0.1357], ["O", "8f", 0, 0.3486, 0.0529]], "relaxed_in": "r²SCAN+U (U = 2.5 eV on Fe)", "starting_structure": "a measured one from the Crystallography Open Database"}, "ground_state": {"method": "r²SCAN+U", "program": "dft", "energy_above_hull_meV_per_atom": 0, "magnetic_order": "antiferromagnetic"}, "notes_on_the_results": {"notes": ["The forces are those of the antiferromagnetic state that was calculated, at 0 K. Its spins or orbitals then have less symmetry than the crystal, so the fit averages the force constants over their domains, and misses the harmonic forces by 0.5%. Heat that the spins carry is left out, and so is their scattering of phonons. That scattering would lower the lattice's part, above all where the spins are disordered. In our test at 300 K, MnF₂, MnO and MnTe, and NiO and Fe₂O₃ with a U, came out at 0.7 to 1.4 times their measured conductivities, but Cr₂O₃ at 3.4 times.", "The conductivity would be 15% higher without four-phonon scattering, and unchanged in the relaxation-time approximation.", "Our own correction for the longest sound waves, which phono3py's mesh samples poorly, gives 11% of the conductivity.", "Tunnelling isn't calculated again for the mean values without four-phonon scattering, with one isotope of each element and in grains, but is held at 0.80 W/(m K).", "By the fitted force constants, the lowest optical mode at Γ is 78 cm⁻¹, moving the atoms mostly along a, with 83% of its kinetic energy on Fe (50% on Fe2 and 33% on Fe1) and 17% on O (11% on O3); and the lowest mode of the waves that double the cell, at q = (0, 0, 1/2), is 50 cm⁻¹, moving the atoms mostly along b, with 59% of its kinetic energy on Fe (37% on Fe2 and 21% on Fe1), 27% on O (12% on O3 and 10% on O2) and 14% on Ca.", "At 600 K its phonons are strongly damped. Heat then also shifts their frequencies, which is left out, and can change the value by a third or more.", "A separate calculation of its harmonic spectrum, by frozen waves, found no imaginary mode at its own wavevectors.", "The remaining notes are on the crystal's structure and ground state.", "The lowest calculated mixture of competing phases rests on the fitted energy of Fe, with which that metal's compounds are usually off by 0.1 eV for each of its atoms, and seldom by over 0.3. Alloys and other metal-rich compounds of Fe are left out in r²SCAN+U, and one of them might lower the mixture.", "In its magnetic order, a distortion shifts atoms by up to 0.01 Å, which is averaged out in the structure that is given."]}, "run_times": {"this_property": ["Drawing of randomly displaced supercells: 3 s on 4 vCPUs (AMD EPYC).", "r²SCAN+U single point, 44 runs (spin-polarised): from 1.7 min (144 atoms, 4 k-points) to 6.6 min (180 atoms, 8 k-points) on 16 vCPUs (AMD EPYC), summing to 2.5 h.", "PBEsol+U single point, 2 runs (36 atoms, 24 k-points, spin-polarised): 17 to 21 s each on 4 vCPUs (AMD EPYC).", "PBEsol+U single point (36 atoms, 96 k-points, spin-polarised): 31 s on 16 vCPUs (AMD EPYC).", "PBEsol+U search for the lowest filling of the orbitals (36 atoms, 10 k-points, spin-polarised, light settings): 85 s on 4 vCPUs (AMD EPYC).", "PBEsol+U relaxation (36 atoms, 24 k-points, spin-polarised, 6 steps): 15 s on 16 vCPUs (AMD EPYC).", "PBEsol+U single point with band energies, 2 runs (36 atoms, 96 k-points, spin-polarised): 34 s (bands at 31 k-points) and 58 s (bands at 76 k-points) on 16 vCPUs (AMD EPYC).", "PBEsol+U DFPT permittivity and Born charges with their ground state (36 atoms, 60 k-points, 144-point k-mesh for the field's response in a reduced basis, spin-polarised): 11 min on 32 vCPUs (AMD EPYC).", "phono3py and FourPhonon, phonon Boltzmann transport with three-phonon scattering and randomly sampled four-phonon processes, after a fit of force constants to given forces (18 atoms, 390 three-phonon q-points): 4.1 min on 16 vCPUs (AMD EPYC).", "Together these used 47 vCPU-hours."]}}